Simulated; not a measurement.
{"material": "amorphous As₄₆Te₅₄", "family": "selector and phase-change alloys", "design": {"base": "Te", "second": "As", "second_percent": 46, "third": null, "third_percent": 0, "fourth": null, "fourth_percent": 0}, "nominal_atomic_percent": {"As": 46.0, "Te": 54.0}, "method": "One cell of this glass. A learned potential (a NEP) made a melt of about 100 atoms at 1400 K. The DFT code then cooled it on r²SCAN+rVV10's own forces, from 1200 to 300 K at 14 K/ps under 0.3 GPa, at Γ, with large-core PAW datasets, a cutoff of 300 eV, a smearing of 0.15 eV, steps of 12 fs and a loose convergence of the electrons. It then relaxed the atoms and the volume at 0 K, with its usual datasets. One cell's values scatter about the glass's. The load was chosen to bring six trial glasses near their measured densities when a learned potential cooled them. So fast a quench leaves more disorder than a real glass has, and the composition may really crystallise or unmix. The DFT code calculated the cells in r²SCAN+rVV10 at Γ, without spin. A cell counts as relaxed if no force is over 0.15 eV/Å. A learned potential proposes how the ions follow a strain or a field, and directions in which it slides are pinned. That can leave one cell's modulus a fifth too high. The moduli are Voigt's averages, an upper bound. Neighbours are counted within 0.4 Å of the sum of their covalent radii but not across four-membered rings, and their means are over the atoms. The mean bond length averages each kind of bond's median. The formation energy is from the elements' crystals, in the same build and at the same cutoff but on their own k-meshes, with no correction. The electrons' responses are plain r²SCAN's. ε∞ and the Born charges are by perturbation theory, on a shifted 2×2×2 mesh. The spectrum is the DFT code's, of independent electrons on a 2×2×2 mesh, with the empty bands raised by HSE06's shift. Tauc's line is fitted where α is 100,000 to 400,000 per cm. The index is at 1550 nm, from that spectrum alone. The index leaves out the defects' absorption, below the Tauc gap or under 0.25 eV in r²SCAN. From that cut up to the foot of the range of Tauc's fit, or to 0.2 eV above the cut if that is higher, ε₂ is capped by a curve of Tauc's form, (1 − cut/E)², which is scaled to meet the spectrum there, so that ε₂ falls to zero with no step. That shape is a choice. The cut, and the share of ε₂ that the cap keeps, are the whole glass's. A nearly gapless cell's index can be a fifth from the others'.", "check_against_measurements": "None of these values has been checked against measurements.", "atoms_in_the_cell": {"As": 46, "Te": 54}, "density_g_per_cm3": 5.259, "youngs_modulus_gpa": null, "mean_coordination": 2.5, "mean_bond_length_angstrom": 2.624, "formation_energy_ev_per_atom": 0.117, "static_dielectric_constant": 21.055, "refractive_index": 4.024, "tauc_gap_ev": 0.868, "bulk_modulus_gpa": null, "shear_modulus_gpa": null, "electronic_dielectric_constant": 14.745, "hse06_gap_between_levels_at_gamma_ev": 0.85, "failures": [], "structure_relaxed_by_dft": {"cubic_cell_side_angstrom": 14.834, "positions_angstrom": {"As": [[6.574, 0.6, 1.14], [13.904, 12.372, 12.124], [12.08, 8.05, 14.518], [2.374, 12.338, 3.324], [5.839, 9.092, 4.567], [6.931, 3.546, 5.641], [0.388, 3.491, 0.036], [4.141, 5.334, 7.279], [12.49, 7.509, 9.136], [11.72, 4.411, 11.252], [5.013, 11.294, 3.799], [1.681, 5.101, 7.376], [11.8, 13.36, 12.97], [2.395, 12.622, 8.427], [2.505, 7.296, 0.188], [7.323, 8.855, 10.195], [2.06, 3.897, 10.487], [3.362, 2.822, 4.532], [13.383, 5.232, 9.573], [7.591, 1.606, 4.274], [4.491, 0.712, 2.452], [7.853, 4.356, 14.34], [13.655, 1.543, 11.585], [10.584, 11.003, 3.596], [6.08, 6.0, 4.055], [4.753, 10.604, 1.419], [2.701, 8.674, 8.983], [7.679, 10.534, 8.394], [7.575, 12.404, 14.542], [9.229, 7.039, 7.453], [5.887, 0.741, 13.598], [5.856, 7.828, 2.406], [1.541, 8.651, 3.104], [4.689, 2.989, 6.639], [0.233, 11.717, 7.93], [7.7, 14.069, 12.697], [9.662, 9.476, 7.248], [10.066, 7.392, 9.755], [14.353, 14.188, 10.471], [2.274, 10.506, 1.655], [13.474, 2.456, 3.982], [7.187, 2.806, 2.125], [5.697, 14.811, 4.523], [9.47, 5.153, 10.608], [2.799, 13.98, 1.515], [4.445, 12.737, 0.167]], "Te": [[0.552, 10.164, 5.365], [12.217, 13.999, 8.965], [4.139, 5.782, 13.581], [13.795, 9.561, 1.013], [8.502, 10.071, 13.764], [8.623, 5.527, 3.517], [2.559, 1.725, 11.855], [8.445, 7.597, 1.614], [12.136, 8.943, 3.171], [2.137, 2.066, 8.56], [6.652, 7.15, 8.351], [0.763, 5.773, 1.372], [0.79, 10.239, 10.001], [4.792, 4.112, 2.604], [0.693, 13.622, 13.822], [6.804, 2.924, 12.401], [12.997, 4.372, 7.107], [5.708, 0.525, 9.369], [9.414, 13.859, 0.93], [11.669, 12.335, 0.543], [0.494, 1.913, 2.167], [8.143, 0.393, 7.987], [7.193, 12.708, 3.951], [9.05, 12.109, 10.032], [14.806, 14.451, 5.639], [1.391, 4.499, 4.867], [5.967, 13.088, 10.911], [1.081, 8.672, 13.157], [12.962, 0.661, 13.955], [8.935, 9.29, 4.724], [11.927, 0.555, 2.991], [12.148, 7.197, 6.56], [3.529, 7.74, 4.576], [0.896, 7.685, 7.281], [5.432, 8.259, 13.505], [8.919, 6.272, 12.931], [11.743, 11.359, 9.667], [2.898, 2.724, 14.422], [14.248, 1.826, 8.099], [13.77, 6.976, 12.762], [4.407, 5.085, 9.883], [8.472, 3.077, 7.692], [11.248, 1.91, 10.575], [12.245, 4.668, 3.275], [11.052, 9.648, 12.689], [14.575, 12.391, 3.608], [10.364, 14.541, 5.113], [11.9, 4.494, 0.545], [4.944, 9.618, 11.153], [9.904, 2.706, 14.806], [3.974, 10.559, 7.706], [11.533, 12.136, 5.81], [2.833, 11.845, 13.089], [2.626, 14.237, 6.239]]}}, "notes_on_the_results": {"why_null": "Values of youngs_modulus_gpa, bulk_modulus_gpa and shear_modulus_gpa that aren't known to be sound are left out."}, "run_times": ["melt and quench on a learned NEP in LAMMPS, and an anneal on PET-MAD-S 1.6, of which only 4 hot melts are used here, 6 runs (100 atoms): 926 to 1,060 s each on 4 vCPUs (AMD EPYC).", "r²SCAN+rVV10 dynamics in the DFT code, for one of a quench's four stages, 16 runs (100 atoms): 154 to 243 s each on one H100.", "r²SCAN+rVV10 relaxation, 4 runs (100 atoms): 200 to 348 s each on 8 vCPUs (Intel Xeon).", "r²SCAN optical spectrum and HSE06 levels in the DFT code, 4 runs (100 atoms): 124 to 478 s each on 16 vCPUs (AMD EPYC, Intel Xeon).", "r²SCAN+rVV10 elastic constants in the DFT code, with the ions' moves proposed by the learned potential PET-MAD-S 1.6, 4 runs (100 atoms): 208 to 424 s each on 16 vCPUs (AMD EPYC, Intel Xeon).", "r²SCAN response to a field in the DFT code, 4 runs (100 atoms): 22 to 36 s each on one H100.", "r²SCAN+rVV10 force constants in the DFT code, along moves proposed by the learned potential PET-MAD-S 1.6, 4 runs (100 atoms): 155 to 231 s each on 16 vCPUs (AMD EPYC, Intel Xeon)."]}